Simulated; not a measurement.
{"formula": "CePtSn", "space_group": "P-62m", "property": "magnetic moments under pressure", "method": {"name": "r²SCAN, from cells of slightly less and more volume with the shape and atoms relaxed, at 0 K", "program": "dft", "known_error": "In our tests of r²SCAN on three strongly magnetic metals, the net moment's fall with pressure was within 12% of the measured one in two of them, but three times too small in YFe₂, and in 29 crystals whose d ln m/d ln V was 1 or more, another meta-GGA found no magnetic order in half, and typically differed by a factor of two in the rest."}, "notes": ["The values leave out spin–orbit coupling.", "The remaining notes are on the crystal's structure and ground state.", "r²SCAN leaves the 4f electron of trivalent Ce at the Fermi level, which can make an insulator a metal. A partly filled 4f shell has several states in r²SCAN, and a calculation can end in one that is up to 0.1 eV per atom above the lowest.", "r²SCAN can give a metal moments that are too large, or that the real one lacks, and can choose the wrong order."], "caution": "The crystal's structure or ground state is in some doubt; see the notes after the results.", "structure": {"cell": {"a": 7.61, "c": 4.169}, "sites": [["Ce", "3f", 0.4138, 0, 0], ["Pt", "1a", 0, 0, 0], ["Pt", "2d", "1/3", "2/3", 0.5], ["Sn", "3g", 0.7496, 0, 0.5]], "relaxed_in": "r²SCAN", "starting_structure": "a calculated one from the Materials Project"}, "values": {"log_moment_slope_with_log_volume": 0.23, "hydrostatic_bulk_modulus_GPa": 102}, "ground_state": {"method": "r²SCAN", "program": "dft", "energy_above_hull_meV_per_atom": 0, "magnetic_order": "ferromagnetic", "kind_of_order_is_decided_in_this_method": false}, "notes_on_the_results": {"notes": ["With 2% less and more volume (steps of 0.02 in ln V), and the shape and atoms relaxed, in the same magnetic order, the pressure changes by +2.14 and −1.95 GPa, which is a bulk modulus of 102 GPa. Each 1% of volume changes a by 0.37% and c by 0.27%.", "The integral of the spin density's size, which is 0.38 μB per atom, changes by −0.47% when squeezed and by +0.47% when stretched, so d ln m/d ln V is 0.23. The net moment changes by −0.003 and +0.003 μB per formula unit.", "The remaining notes are on the crystal's structure and ground state.", "The magnetic order is undecided, since the lowest states are too close to rank with confidence.", "Spin–orbit coupling takes the ground state's density of states at the Fermi level from 0.32 to 0.39 per eV per atom."]}, "run_times": {"this_property": ["r²SCAN relaxation in a fixed cell, 5 runs (9 atoms, 588 k-points, spin-polarised): from 2.1 min (1 step) to 3.2 min (2 steps) on 16 vCPUs (AMD EPYC), summing to 13 min."]}}